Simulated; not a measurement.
{"formula": "Y4Mg3", "space_group": "I4/mmm", "property": "plasma frequency and Fermi velocity", "method": {"name": "r²SCAN", "program": "The DFT code and BoltzTraP2 26.3.1", "known_error": "In our tests on 28 metals, its plasma frequencies missed the measured ones by 13% in the median and were mostly too high, most of all in the magnets Fe and FeSn, at 1.7 and 2.6 times the measured."}, "notes": ["BoltzTraP2 interpolated the bands from 273 irreducible k-points. The sums over the Fermi surface are at 300 K, without spin–orbit coupling. The plasma frequency is Drude's, unscreened. All electrons are taken to have one mean free path λ, which isn't calculated. Correlations that make electrons heavier are left out.", "These are the figures of the magnetic order that is given, and can change much with that order.", "The remaining notes are on the crystal's structure and ground state.", "r²SCAN can give a metal moments that are too large, or that the real one lacks, and can choose the wrong order."], "caution": "The crystal's structure or ground state is in some doubt; see the notes after the results.", "values": {"plasma_frequency_eV": 2.64, "rms_fermi_velocity_1e5_m_per_s": 3.49, "resistivity_times_mean_free_path_1e-16_ohm_m2": 28.2, "lowest_plasma_frequency_eV": 1.9, "highest_plasma_frequency_eV": 2.94, "resistivity_times_mean_free_path_along_best_axis_1e-16_ohm_m2": 23.9, "resistivity_times_mean_free_path_along_worst_axis_1e-16_ohm_m2": 44.4, "spin_polarisation_of_current_percent": -9}, "structure": {"cell": {"a": 3.615, "c": 31.073}, "sites": [["Y", "4e", 0, 0, 0.1493], ["Y", "4e", 0, 0, 0.4306], ["Mg", "2a", 0, 0, 0], ["Mg", "4e", 0, 0, 0.2778]], "relaxed_in": "r²SCAN", "starting_structure": "a calculated one from the Alexandria database"}, "ground_state": {"method": "r²SCAN", "program": "dft", "energy_above_hull_meV_per_atom": 48, "magnetic_order": "ferromagnetic", "kind_of_order_is_decided_in_this_method": false}, "notes_on_the_results": {"notes": ["The plasma frequency is 2.94 eV in the ab plane and 1.90 along c, with a root mean square of 2.64.", "The resistivity times λ is 23.9 × 10⁻¹⁶ Ω m² in the ab plane and 44.4 along c, with a harmonic mean of 28.2.", "The mean plasma frequency is 1.78 eV for the majority spin and 1.95 eV for the minority spin, which add in squares. In these sums the two spins have 0.17 and 0.46 states per eV and atom, with root-mean-square velocities of 4.54 and 3.01 × 10⁵ m/s. With one relaxation time, the current's spin polarisation is 9%, in favour of the minority spin.", "The remaining notes are on the crystal's structure and ground state.", "The magnetic order is undecided, since the lowest states are too close to rank with confidence."]}, "run_times": {"this_property": ["r²SCAN single point with band energies, 5 runs (7 atoms, 484 k-points, spin-polarised): from 14 s (bands at 51 k-points) to 25 s (bands at 320 k-points) on 16 vCPUs (AMD EPYC), summing to 99 s.", "BoltzTraP2, band interpolation and Boltzmann transport, 3 runs (7 atoms, 13 bands): from 7 s (51 irreducible k-points) to 9 s (273 irreducible k-points) on 4 vCPUs (AMD EPYC), summing to 24 s.", "Together these used 28 vCPU-minutes."]}}